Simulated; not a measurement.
{"material": "amorphous SiO₂/largely crystalline HfO₂ with an oxide layer of 50% Ra and 50% Zr, at 10.9×10¹⁴ cations/cm²", "family": "thinner and thicker dipole layers between amorphous silica and largely crystalline hafnia", "design": {"dopant": "Ra", "codopant": "Zr", "share": 50, "cations": 12}, "added_cations_1e14_per_cm2": {"Ra": 5.44, "Zr": 5.44}, "method": "Learned potentials made this structure. NEP89 quenched the two films, and PET-MAD relaxed them, and then, with every mass set to 25 u, melted the middle of the stack at 5000 K, held it at 3200 K for 4.5 ps, cooled it to 1400 K in 9 ps and then to 100 K, and relaxed it. r²SCAN at 500 eV (PAW, Γ point, dipole correction) then relaxed it for up to 12 steps, towards 0.12 eV/Å. Atoms tagged 0 stayed where the potentials put them, and those tagged 2 moved as one body. The undoped stacks' and crystalline oxides' values were calculated beforehand in the DFT code, with the same PAW files. A threshold shift is the vacuum step of a blank, which is the same stack with a layer of HfO₂, less this stack's. The blank's layer has as many cations as this one. What HSE06 adds to the blank is taken from a blank with eight. No cell was tested for whether bonds still join the silica to the hafnia.", "check_against_measurements": "At this dose the method failed its check. With La, Al and Y, mean shifts from the blank were 0.37 V off, where predicting no shift gives 0.29, though the three came out in the measured order. From the stack with no layer, which wasn't the check's zero, they were 0.20 V off. The measured values were interpolated or scaled from other doses, and the other elements and quantities are unchecked at this one. No measured shift was compared for Ra. No measured shift was compared for Zr.", "limits": "There is no silicon channel, gate metal or fixed charge, and the layer was put at the interface by hand. The potentials have no explicit long-range electrostatics. PET-MAD's energies favour large dipoles more than r²SCAN's do, so it probably exaggerates differences between layers. The slab's free faces can set its gap. The melt's height is fixed by an assumed volume for each oxide, which the added thickness mostly repeats.", "note": "This is one small glass. Its step scatters from glass to glass by 0.6 to 1.2 V, depending on the layer, so only the mean of many is a prediction. A state's shares are as the DFT code divides it among the atoms, and another division would give other shares.", "zero_of_the_shifts": "The blank only adds HfO₂ to HfO₂, which should shift nothing, yet its vacuum step lies 0.41 ± 0.05 V from that of the stack with no layer, for an unknown cause. So the zero of these shifts is unsure by about that much, and those from the blank were mostly more negative than the measured ones.", "threshold_shift_of_all_cells_V": {"mean": -0.946, "standard_error": 0.072, "cells": 127, "mean_from_the_stack_with_no_layer": -0.534}, "r2SCAN": {"vacuum_step_hafnia_less_silica_eV": -0.699, "slab_gap_eV": 4.174, "highest_filled_state_shares": {"Si": 0.0, "O": 0.94, "Hf": 0.03, "Zr": 0.01, "Ra": 0.02}, "lowest_empty_state_shares": {"Si": 0.06, "O": 0.46, "Hf": 0.01, "Zr": 0.44, "Ra": 0.03}, "threshold_shift_V": -1.124, "largest_force_left_eV_per_angstrom": 0.044, "dopants": {"Ra": {"effective_coordination_number": 6.83, "oxygen_bond_angstrom": 2.856, "share_of_its_oxygens_on_Si": 0.15, "share_of_its_oxygens_on_Hf": 0.85}, "Zr": {"effective_coordination_number": 4.76, "oxygen_bond_angstrom": 2.038, "share_of_its_oxygens_on_Si": 0.46, "share_of_its_oxygens_on_Hf": 0.46}}, "Si_O_Si_bridges": 41, "oxygens_on_one_Si": 14, "O_O_bonds": 0}, "structure_from_the_learned_potentials": {"cell_angstrom": [10.5, 10.5, 31.0], "elements": "Si Si Si O O O O O Si O O O O O O O O O Si O Si O O O Si O O O O O Si O Si O O Si Si O Si Si Si O O O Si O O O Si O O Si O Si Si O O O O O O O O Si O O O Si Si O Si Si Hf O O Hf Hf O Hf O O O O O O Hf O Hf O Hf Hf O O Hf Hf O O O O Hf O O Hf O O O O Hf Hf Hf O Hf O O O O O Hf O O O O O Hf O Hf Hf O Hf O O O Hf O Hf O O O O O Hf O O O Zr O O Zr O Ra Ra O O Ra O O Zr Zr O O O O Zr Ra O O Ra O O O O O Ra Zr", "tags": "101000110010010110110100101010110101100011110110011011010001100101011000122122212221121222221212122211121121112211112121112121221111222221211121111111111111111111111111111111", "positions_angstrom": [[5.157, 9.417, 10.338], [5.356, 6.507, 5.765], [5.559, 1.579, 9.076], [4.18, 5.397, 5.604], [1.628, 4.806, 5.532], [1.114, 8.47, 7.699], [5.063, 2.432, 10.361], [7.402, 2.292, 11.574], [8.049, 5.33, 5.977], [6.78, 2.412, 8.43], [6.389, 5.815, 14.354], [6.089, 2.103, 5.913], [2.906, 4.525, 7.828], [5.74, 4.081, 12.426], [0.042, 10.028, 5.9], [9.332, 4.14, 12.02], [7.239, 6.24, 11.932], [6.75, 5.894, 5.172], [2.842, 5.625, 8.994], [5.394, 9.245, 11.897], [1.043, 8.726, 6.107], [5.554, 8.018, 9.636], [2.514, 9.02, 5.548], [9.442, 9.755, 8.233], [0.576, 1.93, 9.427], [4.476, 9.098, 7.451], [10.488, 0.066, 14.553], [7.927, 3.803, 6.485], [2.234, 9.898, 12.287], [8.487, 1.21, 6.682], [2.113, 4.47, 10.82], [1.547, 0.825, 10.069], [0.017, 8.71, 8.857], [5.172, 6.909, 19.68], [3.513, 2.834, 5.891], [2.068, 9.942, 10.663], [8.997, 2.603, 11.533], [0.571, 7.324, 5.446], [4.574, 1.642, 6.264], [4.758, 7.742, 8.285], [5.825, 2.617, 11.787], [9.597, 2.125, 10.081], [5.989, 0.122, 9.658], [4.978, 1.649, 12.804], [0.358, 5.767, 5.886], [1.382, 3.221, 10.097], [0.861, 8.938, 10.23], [5.62, 6.753, 7.348], [9.351, 6.058, 8.411], [1.463, 5.752, 9.957], [8.936, 5.094, 9.603], [4.083, 9.208, 5.87], [3.607, 4.803, 10.204], [3.12, 5.88, 13.27], [9.804, 0.37, 7.104], [9.615, 7.419, 9.305], [4.896, 7.964, 5.146], [0.142, 5.61, 7.506], [4.504, 1.344, 7.869], [10.116, 2.934, 18.86], [4.526, 6.316, 12.558], [0.369, 1.413, 7.809], [4.37, 0.25, 5.447], [5.992, 5.634, 12.779], [9.456, 5.36, 5.15], [9.898, 2.673, 14.991], [3.315, 7.041, 8.452], [9.5, 1.316, 14.182], [7.197, 10.226, 15.29], [8.207, 6.273, 7.297], [3.06, 4.377, 6.205], [7.349, 2.369, 6.894], [10.018, 2.212, 20.715], [9.87, 5.159, 25.798], [6.373, 7.966, 25.853], [7.961, 10.495, 21.728], [1.124, 9.117, 25.422], [9.872, 10.408, 25.799], [8.121, 3.866, 25.427], [3.318, 9.128, 21.413], [1.122, 7.647, 24.032], [1.12, 5.122, 23.84], [2.871, 5.159, 25.794], [7.833, 4.137, 17.434], [6.331, 1.205, 22.21], [2.872, 1.283, 24.324], [8.501, 8.856, 20.886], [8.124, 9.116, 25.427], [6.369, 2.716, 25.854], [6.371, 1.28, 24.329], [1.121, 3.867, 25.422], [8.119, 2.395, 24.04], [9.947, 0.717, 22.177], [2.873, 6.533, 24.324], [7.956, 5.245, 21.578], [4.63, 10.372, 23.841], [1.242, 0.739, 20.123], [2.873, 7.969, 25.849], [4.627, 5.123, 23.842], [4.622, 3.866, 25.424], [2.84, 1.086, 22.274], [3.0, 6.453, 22.188], [9.725, 7.638, 19.962], [8.122, 7.646, 24.038], [0.882, 8.299, 20.901], [6.476, 4.3, 20.275], [8.121, 5.119, 23.844], [1.2, 5.687, 21.476], [6.506, 5.504, 18.655], [2.802, 0.853, 18.614], [4.624, 7.647, 24.036], [9.87, 1.28, 24.326], [0.264, 5.955, 19.578], [8.835, 3.524, 21.524], [1.519, 10.312, 17.385], [5.956, 9.211, 21.374], [8.121, 10.37, 23.844], [10.236, 9.829, 16.646], [6.371, 5.157, 25.801], [8.041, 6.367, 19.79], [3.928, 1.338, 16.898], [2.521, 2.814, 18.375], [1.12, 10.372, 23.84], [9.432, 3.036, 16.972], [9.875, 7.968, 25.85], [4.606, 0.227, 21.68], [4.625, 9.117, 25.424], [1.12, 2.396, 24.032], [1.423, 10.072, 21.712], [8.318, 1.115, 20.145], [6.297, 6.392, 22.222], [9.772, 6.293, 22.037], [6.373, 6.53, 24.328], [4.622, 2.397, 24.034], [9.871, 6.531, 24.325], [6.372, 10.407, 25.802], [2.873, 10.409, 25.792], [9.237, 1.03, 17.08], [2.87, 2.719, 25.848], [1.029, 3.716, 21.033], [4.763, 7.532, 21.506], [4.356, 1.27, 20.007], [9.872, 2.718, 25.851], [4.939, 4.902, 17.472], [5.093, 6.134, 15.92], [9.999, 7.384, 12.713], [3.151, 10.271, 14.734], [1.249, 4.225, 18.827], [2.618, 5.355, 19.867], [2.52, 7.582, 18.317], [6.361, 2.13, 18.467], [2.238, 4.688, 12.434], [3.498, 5.254, 14.728], [8.943, 6.448, 15.538], [0.505, 8.201, 15.48], [9.708, 1.603, 12.602], [4.3, 10.333, 13.126], [4.395, 9.973, 16.285], [0.487, 4.388, 16.892], [3.552, 9.67, 10.081], [2.25, 7.217, 13.378], [6.75, 6.804, 17.064], [9.101, 6.01, 11.392], [2.375, 2.811, 15.338], [4.069, 9.663, 18.307], [9.767, 8.479, 18.153], [4.106, 3.781, 21.445], [4.198, 7.84, 16.241], [5.786, 9.787, 14.525], [7.925, 0.924, 14.462], [6.411, 0.163, 16.67], [8.28, 9.103, 15.701], [6.84, 8.908, 18.648], [0.862, 8.599, 13.601]]}, "structure_after_r2SCAN": {"cell_angstrom": [10.5, 10.5, 31.0], "elements": "Si Si Si O O O O O Si O O O O O O O O O Si O Si O O O Si O O O O O Si O Si O O Si Si O Si Si Si O O O Si O O O Si O O Si O Si Si O O O O O O O O Si O O O Si Si O Si Si Hf O O Hf Hf O Hf O O O O O O Hf O Hf O Hf Hf O O Hf Hf O O O O Hf O O Hf O O O O Hf Hf Hf O Hf O O O O O Hf O O O O O Hf O Hf Hf O Hf O O O Hf O Hf O O O O O Hf O O O Zr O O Zr O Ra Ra O O Ra O O Zr Zr O O O O Zr Ra O O Ra O O O O O Ra Zr", "tags": "101000110010010110110100101010110101100011110110011011010001100101011000122122212221121222221212122211121121112211112121112121221111222221211121111111111111111111111111111111", "positions_angstrom": [[5.174, 9.396, 10.346], [5.356, 6.507, 5.765], [5.566, 1.542, 9.078], [4.18, 5.397, 5.604], [1.628, 4.806, 5.532], [1.114, 8.47, 7.699], [4.995, 2.303, 10.385], [7.273, 1.952, 11.589], [8.049, 5.33, 5.977], [6.78, 2.412, 8.43], [6.293, 5.432, 14.468], [6.089, 2.103, 5.913], [2.906, 4.525, 7.828], [5.669, 3.752, 12.548], [0.042, 10.028, 5.9], [9.2, 3.772, 12.069], [7.121, 5.919, 12.02], [6.75, 5.894, 5.172], [2.847, 5.617, 9.004], [5.44, 9.186, 11.887], [1.043, 8.726, 6.107], [5.554, 7.997, 9.628], [2.514, 9.02, 5.548], [9.442, 9.755, 8.233], [0.541, 1.846, 9.46], [4.476, 9.098, 7.451], [10.246, -0.43, 14.611], [7.927, 3.803, 6.485], [2.182, 9.703, 12.298], [8.487, 1.21, 6.682], [2.06, 4.407, 10.77], [1.581, 0.804, 10.116], [0.017, 8.71, 8.857], [4.836, 6.247, 19.766], [3.513, 2.834, 5.891], [2.062, 9.888, 10.693], [8.875, 2.229, 11.612], [0.571, 7.324, 5.446], [4.574, 1.642, 6.264], [4.758, 7.742, 8.285], [5.707, 2.318, 11.854], [9.57, 1.86, 10.167], [6.01, 0.069, 9.607], [4.819, 1.337, 12.816], [0.358, 5.767, 5.886], [1.256, 3.211, 10.033], [0.849, 8.921, 10.219], [5.62, 6.753, 7.348], [9.351, 6.058, 8.411], [1.464, 5.732, 9.933], [8.961, 5.073, 9.607], [4.083, 9.208, 5.87], [3.575, 4.73, 10.193], [3.023, 5.593, 13.329], [9.804, 0.37, 7.104], [9.603, 7.434, 9.228], [4.896, 7.964, 5.146], [0.142, 5.61, 7.506], [4.504, 1.344, 7.869], [9.837, 2.228, 18.985], [4.454, 6.016, 12.651], [0.369, 1.413, 7.809], [4.37, 0.25, 5.447], [5.901, 5.308, 12.896], [9.456, 5.36, 5.15], [9.637, 2.151, 15.114], [3.315, 7.041, 8.452], [9.253, 0.825, 14.261], [6.962, 9.675, 15.353], [8.207, 6.273, 7.297], [3.06, 4.377, 6.205], [7.349, 2.369, 6.894], [9.69, 1.549, 20.849], [9.505, 4.404, 25.945], [6.008, 7.21, 26.001], [7.634, 9.817, 21.863], [0.758, 8.362, 25.57], [9.507, 9.653, 25.946], [7.755, 3.111, 25.574], [2.962, 8.402, 21.517], [0.757, 6.892, 24.179], [0.755, 4.367, 23.987], [2.505, 4.404, 25.941], [7.553, 3.523, 17.56], [5.97, 0.473, 22.372], [2.507, 0.528, 24.471], [8.211, 8.209, 20.991], [7.758, 8.36, 25.574], [6.003, 1.961, 26.002], [6.006, 0.524, 24.476], [0.756, 3.112, 25.569], [7.754, 1.64, 24.188], [9.602, 0.038, 22.321], [2.507, 5.778, 24.471], [7.61, 4.566, 21.688], [4.265, 9.617, 23.988], [0.927, -0.001, 20.26], [2.507, 7.214, 25.996], [4.262, 4.368, 23.989], [4.257, 3.111, 25.571], [2.478, 0.333, 22.425], [2.669, 5.739, 22.352], [9.38, 6.978, 20.011], [7.757, 6.891, 24.185], [0.542, 7.514, 21.055], [6.158, 3.645, 20.366], [7.756, 4.364, 23.991], [0.863, 5.108, 21.577], [6.192, 4.858, 18.755], [2.507, 0.226, 18.745], [4.259, 6.892, 24.183], [9.504, 0.525, 24.474], [-0.122, 5.279, 19.685], [8.511, 2.847, 21.663], [1.179, 9.781, 17.484], [5.608, 8.483, 21.498], [7.756, 9.615, 23.991], [9.932, 9.254, 16.735], [6.006, 4.402, 25.948], [7.711, 5.721, 19.918], [3.676, 0.754, 17.058], [2.259, 2.198, 18.554], [0.755, 9.617, 23.987], [9.151, 2.441, 17.114], [9.51, 7.213, 25.997], [4.255, -0.51, 21.821], [4.26, 8.362, 25.572], [0.754, 1.64, 24.18], [1.082, 9.336, 21.84], [7.978, 0.448, 20.29], [5.925, 5.655, 22.36], [9.406, 5.589, 22.195], [6.008, 5.775, 24.475], [4.257, 1.642, 24.182], [9.506, 5.776, 24.473], [6.007, 9.652, 25.95], [2.508, 9.654, 25.94], [8.915, 0.436, 17.131], [2.504, 1.964, 25.995], [0.697, 3.088, 21.15], [4.418, 6.8, 21.59], [4.032, 0.563, 20.171], [9.507, 1.963, 25.998], [4.664, 4.318, 17.47], [4.921, 5.64, 16.007], [9.945, 7.008, 12.742], [2.952, 9.869, 14.775], [0.953, 3.58, 19.008], [2.266, 4.791, 19.991], [2.158, 6.985, 18.33], [6.014, 1.472, 18.58], [2.114, 4.528, 12.383], [3.336, 4.839, 14.73], [8.751, 5.888, 15.757], [0.328, 7.7, 15.539], [9.489, 1.179, 12.686], [4.174, 10.0, 13.187], [4.138, 9.431, 16.35], [0.223, 3.779, 17.063], [3.56, 9.649, 10.111], [2.218, 6.972, 13.466], [6.521, 6.203, 17.219], [8.988, 5.668, 11.522], [2.209, 2.361, 15.586], [3.729, 9.06, 18.363], [9.481, 7.839, 18.2], [3.773, 3.066, 21.576], [3.979, 7.319, 16.312], [5.557, 9.27, 14.556], [7.684, 0.387, 14.515], [6.152, -0.441, 16.735], [8.044, 8.543, 15.72], [6.474, 8.314, 18.786], [0.725, 8.242, 13.722]]}, "run_times": ["melt and quench of 2 cells with the learned potential PET-MAD, 64 runs (174 atoms): 2,303 to 6,166 s each on 4 vCPUs (AMD EPYC, Intel Xeon).", "r²SCAN relaxation, 127 runs (174 atoms): 258 to 2,136 s each on 16 vCPUs (AMD EPYC, Intel Xeon).", "HSE06 single point, 4 runs (174 atoms): 678 to 1,135 s each on 16 vCPUs (AMD EPYC)."]}